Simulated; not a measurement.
{"formula": "Sr2InZrS5", "space_group": "Cmc2_1", "property": "band gap", "method": {"name": "HSE06, without phonons or spin–orbit coupling", "program": "dft", "known_error": "We have no test on such magnets, and in our tests on 44 magnetic insulators of 3d metals HSE06 missed the measured gap by 0.7 eV on average."}, "notes": ["Whether the gap is direct is judged in the zone of the magnetic cell, which is 4 times as large as the crystal's primitive cell and folds its bands.", "HSE06 with spin–orbit coupling isn't set up here for magnets.", "Spin–orbit coupling, which is left out, may change this gap.", "The remaining notes are on the crystal's structure and ground state.", "A non-collinear magnetic order, of which none was calculated, may be lower.", "r²SCAN can choose the wrong magnetic order, or give one to a crystal that really has none."], "caution": "The crystal's structure or ground state is in some doubt; see the notes after the results.", "structure": {"cell": {"a": 3.928, "b": 17.223, "c": 12.577}, "sites": [["Sr", "4a", 0, 0.1191, 0], ["Sr", "4a", 0, 0.1411, 0.4079], ["In", "4a", 0, 0.4883, 0.2428], ["Zr", "4a", 0, 0.2147, 0.694], ["S", "4a", 0, 0.0615, 0.6474], ["S", "4a", 0, 0.2853, 0.0547], ["S", "4a", 0, 0.3071, 0.3315], ["S", "4a", 0, 0.3664, 0.6925], ["S", "4a", 0, 0.4935, 0.9319]], "relaxed_in": "r²SCAN", "starting_structure": "a calculated one from the Alexandria database"}, "values": {"band_gap_eV": 0.56, "gap_type": "indirect", "least_direct_gap_eV": 0.59, "band_gap_with_spin_orbit_eV": null, "sizes_of_the_largest_moments_within_atomic_spheres_μB": {"Zr": 0.44}}, "ground_state": {"method": "r²SCAN", "program": "dft", "energy_above_hull_meV_per_atom": 94, "band_gap_eV": 0.1, "magnetic_order": "antiferromagnetic"}, "notes_on_the_results": {"notes": ["The remaining notes are on the crystal's structure and ground state.", "The crystal's relaxation moved far from the starting structure.", "In its magnetic order, a distortion shifts atoms by up to 0.05 Å, which is averaged out in the structure that is given.", "Calculated moments can open a gap as narrow as this crystal's in one that is really a metal, as r²SCAN's do in TaSe₂, though a real gap may also be wider."]}, "run_times": {"this_property": ["HSE06 single point with band energies, 2 runs (72 atoms, 4 k-points, spin-polarised): 6.1 min (bands at 3 k-points) and 8.6 min (bands at 7 k-points) on 32 vCPUs (AMD EPYC)."]}}